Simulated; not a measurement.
{"material": "bilayer SiAs₂", "family": "bilayers of layered halides, oxides and other crystals", "design": {"layer": "SiAs2"}, "joint": "bilayer SiAs₂", "method": "Two layers in vacuum, at 0 K, with their atoms and lattice relaxed in r²SCAN+rVV10 (PAW, 500 eV, and 700 eV for the lattice). They are also pressed up to 1.2 Å closer and relaxed again, and the lower minimum is kept. Stiffnesses are those between the layers' centres of mass, with each plane of atoms free to move as a whole, and that for shear is the mean of two directions. The parted layers keep the joint's lattice. Where a crystal has two unlike gaps that alternate, only one is calculated. Band gaps are found on a k-mesh, where any spin–orbit shift is r²SCAN's, and any shift to HSE06 is interpolated from a mesh that may be coarser. Energies and forces have no spin–orbit coupling or dipole correction. No other stacking, magnetic order or charge-density wave is sought.", "check_against_measurements": {"summary": "The gap was compared with those of 43 bulk crystals (Crystallography Open Database), 36 of them with halogens outermost. On the 40 that gave a value it was 0.02 Å too wide on average, and 0.11 Å off in a change between two of them, against 1.0 Å for predicting none. Only three had gaps under 2 Å, which came out about 0.16 Å too narrow, and without them the error is 0.09 Å against 0.46. All but one had at most 8 atoms in a layer's cell, as only half of the list does. The comparison leaves out hydroxides, which are unchecked, and five layers with pnictogens outermost that had been compared earlier, one of which was 1.1 Å wider than its bulk crystal. The stiffnesses were compared with 13 crystals' each, nearly all from a bulk crystal's elastic constants or vibrations, which needn't be a bilayer's. A change in the shear stiffness was off by a factor of 2.3, against 2.7 for predicting none, and one in the normal stiffness by a factor of 2.6, which is no better than predicting none. Without that same pnictogen the factors are 1.5 and 1.9. The work of separation is unchecked.", "properties": {"gap between the layers": {"bar": "met", "least_change_taken_as_resolved": "0.35 Å"}}, "failed": {"normal stiffness": "an error in a change of 0.96 in the logarithm, against a bar of 0.25 and 0.88 for predicting no change"}}, "start": "The layers began as they lie in a library's structure of the crystal, in space group 55, which a learned potential had relaxed. Their gap began at 1.92 Å. Once relaxed, they were pressed 1.2 Å closer and relaxed again, which led to the same energy, within 0.002 J/m².", "spins": "The calculation has no spin polarisation.", "k_mesh": [15, 6], "values": {"normal_stiffness_GPa_per_nm": 46.6, "breathing_mode_per_cm": 29.8, "breathing_mode_share_of_rigid_motion": 0.91, "shear_stiffness_GPa_per_nm": 14.1, "shear_modes_per_cm": [13.0, 16.7], "gap_between_outermost_nuclei_angstrom": 1.445, "nearest_atoms": "As–As", "nearest_distance_angstrom": 3.51, "work_of_separation_J_per_m2": 0.295, "rigid_pull_angstrom_and_J_per_m2": [[-0.36, 0.0445], [-0.18, 0.0093], [0.0, 0.0], [0.18, 0.0066], [0.36, 0.0226], [0.54, 0.0435], [0.72, 0.0664], [0.9, 0.0895], [1.08, 0.1117]], "one_layer_as_it_lies_in_the_joint": {"method": "HSE06 plus r²SCAN's spin–orbit shift", "band_gap_eV": 2.06}, "bilayer": {"method": "HSE06 plus r²SCAN's spin–orbit shift", "band_gap_eV": 1.79}}, "structure_before_relaxing": {"lattice_angstrom": [[3.7301, 0.0, 0.0], [0.0, 10.5896, 0.0], [0.0, 0.0, 29.16]], "symbols": ["Si", "As", "As", "As", "As", "Si", "Si", "As", "As", "As", "Si", "As", "Si", "As", "As", "As", "As", "Si", "Si", "As", "As", "As", "Si", "As"], "positions_angstrom": [[0.0, 3.16, 10.915], [0.0, 4.023, 8.636], [0.0, 4.795, 12.676], [1.865, 1.725, 11.445], [1.865, 2.679, 7.631], [1.865, 6.173, 12.041], [1.865, 0.879, 9.212], [1.865, 7.02, 9.808], [1.865, 7.974, 13.622], [0.0, 10.089, 8.577], [0.0, 8.455, 10.338], [0.0, 9.317, 12.617], [0.0, 7.429, 18.245], [0.0, 6.567, 20.524], [1.865, 8.865, 17.715], [0.0, 5.795, 16.484], [1.865, 7.91, 21.529], [1.865, 9.711, 19.948], [1.865, 4.416, 17.119], [0.0, 0.5, 20.583], [1.865, 3.57, 19.352], [1.865, 2.616, 15.538], [0.0, 2.134, 18.822], [0.0, 1.272, 16.543]], "layer": [0, 0, 0, 0, 0, 0, 0, 0, 0, 0, 0, 0, 1, 1, 1, 1, 1, 1, 1, 1, 1, 1, 1, 1]}, "structure": {"lattice_angstrom": [[3.6425, 0.0, 0.0], [0.0, 10.3074, 0.0], [0.0, 0.0, 29.16]], "symbols": ["Si", "As", "As", "As", "As", "Si", "Si", "As", "As", "As", "Si", "As", "Si", "As", "As", "As", "As", "Si", "Si", "As", "As", "As", "Si", "As"], "positions_angstrom": [[0.0, 3.12, 11.08], [0.0, 4.019, 8.817], [0.0, 4.652, 12.898], [1.821, 1.671, 11.563], [1.821, 2.691, 7.803], [1.821, 6.051, 12.32], [1.821, 0.879, 9.34], [1.821, 6.849, 10.1], [1.821, 7.876, 13.858], [0.0, 9.804, 8.729], [0.0, 8.303, 10.573], [0.0, 9.205, 12.837], [0.0, 7.188, 18.08], [0.0, 6.288, 20.343], [1.821, 8.637, 17.597], [0.0, 5.656, 16.262], [1.821, 7.617, 21.357], [1.821, 9.429, 19.82], [1.821, 4.256, 16.84], [0.0, 0.504, 20.431], [1.821, 3.458, 19.06], [1.821, 2.432, 15.302], [0.0, 2.005, 18.587], [0.0, 1.102, 16.323]], "layer": [0, 0, 0, 0, 0, 0, 0, 0, 0, 0, 0, 0, 1, 1, 1, 1, 1, 1, 1, 1, 1, 1, 1, 1]}, "run_times": ["r²SCAN+rVV10 relaxation of the lattice in the DFT code, 2 runs (24 atoms): 315 to 473 s each on 16 vCPUs (AMD EPYC).", "r²SCAN+rVV10 relaxation, 3 runs (12 to 24 atoms): 51 to 154 s each on 16 vCPUs (AMD EPYC, Intel Xeon).", "r²SCAN+rVV10 single points, 19 runs (24 atoms): 138 to 1,138 s each on 16 vCPUs (AMD EPYC, Intel Xeon).", "r²SCAN+rVV10 band edges, 4 runs (12 to 24 atoms): 20 to 67 s each on 16 vCPUs (AMD EPYC, Intel Xeon).", "r²SCAN spin–orbit band edges (12 atoms): 308 s on 16 vCPUs (Intel Xeon).", "HSE06 band edges, 2 runs (12 to 24 atoms): 271 to 553 s each on 16 vCPUs (AMD EPYC, Intel Xeon).", "r²SCAN spin–orbit band edges (24 atoms): 266 s on 60 vCPUs (Intel Xeon)."]}